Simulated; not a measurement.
{"formula": "RbEuBeF6", "space_group": "P2_1/m", "property": "refractive index and optical absorption", "method": {"name": "r²SCAN by independent particles, moved to HSE06's gap, without excitons, local fields, phonons or spin–orbit coupling", "program": "dft", "known_error": "We have no test on magnets, and in our tests on 54 other crystals with direct gaps over 1.2 eV, it missed the refractive index measured below the gap by 3% on average."}, "notes": ["Spin–orbit coupling, which is left out, splits a partly filled f shell, and may change the gap and this spectrum markedly.", "The onsets share the error of HSE06's gap. We have no test on trivalent europium, whose empty 4f level may set the gap, and in our tests on three chalcogenides of divalent europium, whose gaps start from 4f levels, HSE06 was 1 to 1.5 eV narrower than the measured gap.", "Coordinates of k are in the reciprocal axes of the conventional cell.", "The remaining notes are on the crystal's structure and ground state.", "r²SCAN puts Eu's filled 4f levels too high, which narrows the gap of a compound of divalent Eu or closes it, and its volume can be 5% too small. It also binds trivalent Eu too weakly, by about 0.6 eV for each Eu atom beyond its usual error, in our test against measurement.", "Beside the open 4f shell of trivalent Ce, Eu or Yb, the gap in r²SCAN usually opens at the 4f levels, and was 4 to 8 times too narrow in our tests on five oxides.", "r²SCAN can choose the wrong magnetic order, or give one to a crystal that really has none."], "caution": "Some of these results are doubtful; see the notes after them.", "structure": {"cell": {"a": 6.481, "b": 5.94, "c": 7.253, "beta": 113.29}, "sites": [["Rb", "2e", 0.0807, 0.25, 0.218], ["Eu", "2e", 0.3898, 0.25, 0.8191], ["Be", "2e", 0.7683, 0.25, 0.5349], ["F", "2e", 0.5644, 0.25, 0.5926], ["F", "2e", 0.9883, 0.25, 0.7286], ["F", "4f", 0.2351, 0.5395, 0.593], ["F", "4f", 0.3185, 0.5021, 0.0306]], "relaxed_in": "r²SCAN", "starting_structure": "a guess, made by putting other elements into another crystal's structure, and relaxing or resizing it with learned potentials"}, "values": {"refractive_index_at_long_wavelengths": 1.43, "electronic_permittivity": 2.03, "refractive_index_at_589_nm": 1.43, "refractive_index_at_589_nm_by_polarisation": {"at 55° from a": 1.42, "at 32° from c": 1.43, "along b": 1.44}, "birefringence_at_long_wavelengths": 0.013, "birefringence_at_589_nm": 0.014, "abbe_number": 130, "onset_of_direct_absorption_at_1_per_μm_eV": 6.21, "onset_above_band_gap_eV": 0.81, "onset_of_direct_absorption_at_10_per_μm_eV": 6.85, "direct_absorption_at_589_nm_per_μm": 0, "efficiency_of_an_ideal_solar_cell_0.5_μm_thick_by_direct_absorption_percent": 0.0}, "ground_state": {"method": "r²SCAN", "program": "dft", "energy_above_hull_meV_per_atom": 0, "magnetic_order": "antiferromagnetic", "kind_of_order_is_decided_in_this_method": false}, "notes_on_the_results": {"notes": ["Every transition is moved up by 4.38 eV, which makes the least direct gap 5.40 eV, as in HSE06. That is also its band gap.", "The transition across r²SCAN's least direct gap, at the zone-boundary point k = (0.5, 0.5, 0), is forbidden or nearly so: its Kane energy 2|p|²/m is under 0.01 eV. No transition at that point up to 3.0 eV higher has a mean Kane energy of 1 eV.", "Direct absorption that is under 1 per μm, but can still matter in a thick piece, begins at the least direct gap of 5.40 eV.", "Some polarisation reaches 1 per μm at 6.18 eV, but from 6.27 to 6.67 eV none does, and only at 6.70 eV do they all. The first polarisation lies at 6° from a and the last nearly perpendicular to the ab plane, 89° apart. In between, the strongest absorption falls back to 0.00 per μm, at 6.44 eV.", "Up to 12 eV, the mean ε₂, smoothed by 0.1 eV, has peaks of 0.41 at 6.9 eV, 0.16 at 8.1 eV and 0.68 at 11.8 eV.", "The shift exceeds the gap that it corrects, so the strength of the absorption near the edge is uncertain. Where that absorption is strong, the index is uncertain too, even at long wavelengths. In a magnet one shift for all transitions is crude, and those within an ion's own shell, which colour many such crystals, are missing. r²SCAN misplaces the f levels of Eu, so the transitions from or to them are unreliable.", "A weaker band lies below the main absorption, and the onset at 1 per μm may be either's.", "The remaining notes are on the crystal's structure and ground state.", "Its Eu has a moment of about 6 μB, which marks it as trivalent, or nearly so. The real trivalent ion has no moment in its ground state, since its orbital moment, which is left out here, cancels its spin. r²SCAN also puts its one empty majority-spin 4f level at or just above the Fermi level, which closes any real gap or makes it far too narrow.", "The magnetic order is undecided, since the lowest states are too close to rank with confidence.", "The gap depends on the order: in r²SCAN and on the same k-points, another state, with a net moment of 6.0 μB per formula unit, has a gap that is 0.06 eV narrower."]}, "run_times": {"this_property": ["HSE06 single point with band energies (18 atoms, 30 k-points, bands at 7 k-points, spin-polarised): 61 s on 16 vCPUs (Intel Xeon).", "r²SCAN single point with independent-particle optics (18 atoms, 150 k-points, 75-point k-mesh for the optics, 149 bands, k·p interpolation between the k-points, spin-polarised): 48 s on 16 vCPUs (AMD EPYC).", "r²SCAN single point with independent-particle optics (18 atoms, 150 k-points, 1 k-point for the optics, 48 empty bands, spin-polarised): 1.8 min on 16 vCPUs (Intel Xeon).", "Together these used 57 vCPU-minutes."]}}